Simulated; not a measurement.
{"material": "amorphous Ho₀.₆Al₀.₄O₁.₅ on GaN", "family": "amorphous insulators on GaN and silicon carbide", "design": {"channel": "GaN", "host": "Ho", "guest": "Al", "share": 0.4, "nitrogen": 0}, "what": "one periodic stack of amorphous Ho₀.₆Al₀.₄O₁.₅ and GaN(0001), with two interfaces", "formula": "Al18Ga120Ho26H18N120O75", "method": "Quenched from the melt with the learned potential PET-MAD, and partly relaxed in r²SCAN (our DFT code) with the channel's inner planes held. The barriers use this stack's line-up, HSE06 edges for the channel, and dielectric-dependent PBE0 edges for the vibrating glass. The channel is two mirrored halves, whose backs are capped with hydrogen and face each other across a gap.", "check_against_measurements": {"summary": "Barriers for holes were compared with 18 photoemission values from three groups, mostly of simple oxides on GaN. A change of insulator within one group's values was 0.63 eV off, against 1.03 eV for predicting no change, but among the metal oxides alone it was hardly better than predicting no change. Barriers for electrons failed the same check (1.6 eV off, no better than no change), and oxynitrides, the interface's own dipole and the other properties are unchecked.", "properties": {"barrier for holes": {"bar": "missed, with an error in a change of 0.63 eV, where 0.5 was allowed and predicting no change gives 1.03", "least_change_taken_as_resolved": "0.65 eV"}}, "failed": {"barrier for electrons": "an error in a change of 1.63 eV, against a bar of 0.50 and 1.60 for predicting no change"}}, "known_limit": "Against 12 measured cases on GaN and SiC, ten of this method's conduction edges were within about 0.8 eV, as often high as low. MgO's was about 3 eV too low, and that of an oxide of Al and Ti 1.5 eV too high. So a change in the barrier for electrons between insulators was no better than predicting none. Where our DFT code holds a lanthanide's 4f shell in the core, it uses pslibrary's PAW files with an added f projector. That projector was set by agreement with VASP, so a repeat in VASP isn't wholly independent.", "caveats": ["The learned potential treated Ho as Y. DFT has Ho with its 4f shell in the core, so the edges leave out any 4f levels.", "By our own rule, a cell is partly crystallised if its cations' strongest Bragg peak is over half a perfect crystal's. Glassy ones have 0.15 to 0.4 of it, and some lie between.", "The hybrid's gaps of these glasses can miss those of real films by about 2 eV either way. Silica's is 9.9 eV against a measured 8.9 (Afanas'ev and Stesmans, 2000), and MgO's barriers on GaN are 2.3 eV for holes and 0.1 for electrons, against a measured 1.2 and 2.8 (Supardan and colleagues, 2019)."], "quench_ps": 13.8, "partly_crystallised": false, "strongest_bragg_peak_of_the_cations": 0.223, "barriers_ev": {"electrons": 2.105, "holes": 0.879}, "r2scan_gap_at_one_k_point_ev": 2.3, "largest_force_left_ev_angstrom": 0.079, "structure_from_learned_potential": {"lattice_angstrom": [[9.567, 5.524, 0.0], [-9.567, 5.524, 0.0], [0.0, 0.0, 45.779]], "sites_fractional": [["Ga", 0.9988, 0.5032, 0.6146], ["Ga", 0.1663, 0.837, 0.6128], ["Ga", 0.9969, 0.0008, 0.6107], ["Ga", 0.1685, 0.3387, 0.6118], ["Ga", 0.3358, 0.6707, 0.6104], ["Ga", 0.3299, 0.1691, 0.6123], ["Ga", 0.5033, 0.5023, 0.6126], ["Ga", 0.6684, 0.8373, 0.6124], ["Ga", 0.4969, 0.0063, 0.6119], ["Ga", 0.6729, 0.3364, 0.615], ["Ga", 0.8327, 0.6672, 0.6152], ["Ga", 0.8329, 0.1717, 0.6133], ["N", 0.166, 0.669, 0.5995], ["N", 0.3301, 0.0034, 0.598], ["N", 0.1646, 0.1686, 0.5982], ["N", 0.3367, 0.5022, 0.5979], ["N", 0.5038, 0.8411, 0.5989], ["N", 0.502, 0.3336, 0.6006], ["N", 0.6695, 0.6719, 0.599], ["N", 0.8308, 0.0035, 0.5989], ["N", 0.6656, 0.1698, 0.5986], ["N", 0.8345, 0.5036, 0.5992], ["N", 0.9977, 0.8337, 0.5993], ["N", 0.0005, 0.3377, 0.5992], ["Ga", 0.1656, 0.6664, 0.5564], ["Ga", 0.3327, 0.0002, 0.5558], ["Ga", 0.1667, 0.1671, 0.5557], ["Ga", 0.334, 0.4998, 0.5557], ["Ga", 0.5011, 0.8348, 0.5559], ["Ga", 0.501, 0.3333, 0.5568], ["Ga", 0.6677, 0.6675, 0.5563], ["Ga", 0.8326, 0.0007, 0.5559], ["Ga", 0.6667, 0.1676, 0.5563], ["Ga", 0.8336, 0.5005, 0.5568], ["Ga", 0.9993, 0.8324, 0.5564], ["Ga", 0.9999, 0.3342, 0.5565], ["N", 0.0, 0.5, 0.5422], ["N", 0.1667, 0.8333, 0.5422], ["N", 0.0, 0.0, 0.5422], ["N", 0.1667, 0.3333, 0.5422], ["N", 0.3333, 0.6667, 0.5422], ["N", 0.3333, 0.1667, 0.5422], ["N", 0.5, 0.5, 0.5422], ["N", 0.6667, 0.8333, 0.5422], ["N", 0.5, 0.0, 0.5422], ["N", 0.6667, 0.3333, 0.5422], ["N", 0.8333, 0.6667, 0.5422], ["N", 0.8333, 0.1667, 0.5422], ["Ga", 0.0, 0.5, 0.4994], ["Ga", 0.1667, 0.8333, 0.4994], ["Ga", 0.0, 0.0, 0.4994], ["Ga", 0.1667, 0.3333, 0.4994], ["Ga", 0.3333, 0.6667, 0.4994], ["Ga", 0.3333, 0.1667, 0.4994], ["Ga", 0.5, 0.5, 0.4994], ["Ga", 0.6667, 0.8333, 0.4994], ["Ga", 0.5, 0.0, 0.4994], ["Ga", 0.6667, 0.3333, 0.4994], ["Ga", 0.8333, 0.6667, 0.4994], ["Ga", 0.8333, 0.1667, 0.4994], ["N", 0.1667, 0.6667, 0.4854], ["N", 0.3333, 1.0, 0.4854], ["N", 0.1667, 0.1667, 0.4854], ["N", 0.3333, 0.5, 0.4854], ["N", 0.5, 0.8333, 0.4854], ["N", 0.5, 0.3333, 0.4854], ["N", 0.6667, 0.6667, 0.4854], ["N", 0.8333, 1.0, 0.4854], ["N", 0.6667, 0.1667, 0.4854], ["N", 0.8333, 0.5, 0.4854], ["N", 0.0, 0.8333, 0.4854], ["N", 1.0, 0.3333, 0.4854], ["Ga", 0.1667, 0.6667, 0.4427], ["Ga", 0.3333, 1.0, 0.4427], ["Ga", 0.1667, 0.1667, 0.4427], ["Ga", 0.3333, 0.5, 0.4427], ["Ga", 0.5, 0.8333, 0.4427], ["Ga", 0.5, 0.3333, 0.4427], ["Ga", 0.6667, 0.6667, 0.4427], ["Ga", 0.8333, 1.0, 0.4427], ["Ga", 0.6667, 0.1667, 0.4427], ["Ga", 0.8333, 0.5, 0.4427], ["Ga", 0.0, 0.8333, 0.4427], ["Ga", 1.0, 0.3333, 0.4427], ["N", 0.0, 0.5, 0.4287], ["N", 0.1667, 0.8333, 0.4287], ["N", 0.0, 0.0, 0.4287], ["N", 0.1667, 0.3333, 0.4287], ["N", 0.3333, 0.6667, 0.4287], ["N", 0.3333, 0.1667, 0.4287], ["N", 0.5, 0.5, 0.4287], ["N", 0.6667, 0.8333, 0.4287], ["N", 0.5, 0.0, 0.4287], ["N", 0.6667, 0.3333, 0.4287], ["N", 0.8333, 0.6667, 0.4287], ["N", 0.8333, 0.1667, 0.4287], ["Ga", 0.0, 0.5, 0.386], ["Ga", 0.1667, 0.8333, 0.386], ["Ga", 0.0, 0.0, 0.386], ["Ga", 0.1667, 0.3333, 0.386], ["Ga", 0.3333, 0.6667, 0.386], ["Ga", 0.3333, 0.1667, 0.386], ["Ga", 0.5, 0.5, 0.386], ["Ga", 0.6667, 0.8333, 0.386], ["Ga", 0.5, 0.0, 0.386], ["Ga", 0.6667, 0.3333, 0.386], ["Ga", 0.8333, 0.6667, 0.386], ["Ga", 0.8333, 0.1667, 0.386], ["N", 0.1667, 0.6667, 0.372], ["N", 0.3333, 1.0, 0.372], ["N", 0.1667, 0.1667, 0.372], ["N", 0.3333, 0.5, 0.372], ["N", 0.5, 0.8333, 0.372], ["N", 0.5, 0.3333, 0.372], ["N", 0.6667, 0.6667, 0.372], ["N", 0.8333, 1.0, 0.372], ["N", 0.6667, 0.1667, 0.372], ["N", 0.8333, 0.5, 0.372], ["N", 0.0, 0.8333, 0.372], ["N", 1.0, 0.3333, 0.372], ["H", 0.3333, 1.0, 0.3497], ["H", 0.1667, 0.1667, 0.3497], ["H", 0.3333, 0.5, 0.3497], ["H", 0.5, 0.8333, 0.3497], ["H", 0.6667, 0.6667, 0.3497], ["H", 0.6667, 0.1667, 0.3497], ["H", 0.8333, 0.5, 0.3497], ["H", 0.0, 0.8333, 0.3497], ["H", 1.0, 0.3333, 0.3497], ["Ga", 0.9967, 0.4956, 0.9982], ["Ga", 0.1605, 0.828, 0.0007], ["Ga", 0.0056, 0.0065, 0.0019], ["Ga", 0.17, 0.3396, 0.0006], ["Ga", 0.3355, 0.669, 0.9955], ["Ga", 0.3339, 0.1658, 0.0038], ["Ga", 0.4989, 0.5015, 0.0024], ["Ga", 0.6707, 0.8372, 0.0012], ["Ga", 0.4926, 0.9951, 0.9974], ["Ga", 0.6668, 0.3336, 0.0013], ["Ga", 0.8303, 0.6663, 0.0003], ["Ga", 0.8335, 0.1683, 0.9986], ["N", 0.1665, 0.6621, 0.0126], ["N", 0.329, 0.994, 0.0144], ["N", 0.1686, 0.1718, 0.0155], ["N", 0.3345, 0.5066, 0.014], ["N", 0.4995, 0.8334, 0.0125], ["N", 0.501, 0.3345, 0.0155], ["N", 0.6683, 0.6695, 0.0147], ["N", 0.8379, 0.0057, 0.0146], ["N", 0.663, 0.1628, 0.0123], ["N", 0.834, 0.5015, 0.0141], ["N", 0.9962, 0.8343, 0.0137], ["N", 0.9992, 0.3334, 0.0132], ["Ga", 0.1673, 0.6652, 0.0557], ["Ga", 0.3333, 0.9984, 0.0569], ["Ga", 0.1667, 0.1677, 0.0576], ["Ga", 0.3333, 0.5018, 0.0566], ["Ga", 0.4989, 0.8328, 0.0557], ["Ga", 0.5007, 0.3339, 0.0576], ["Ga", 0.6675, 0.6675, 0.0572], ["Ga", 0.834, 0.0013, 0.0569], ["Ga", 0.666, 0.1652, 0.056], ["Ga", 0.8341, 0.5004, 0.0567], ["Ga", 0.9995, 0.8334, 0.0569], ["Ga", 0.9996, 0.3334, 0.0563], ["N", 0.0, 0.5, 0.0707], ["N", 0.1667, 0.8333, 0.0707], ["N", 0.0, 0.0, 0.0707], ["N", 0.1667, 0.3333, 0.0707], ["N", 0.3333, 0.6667, 0.0707], ["N", 0.3333, 0.1667, 0.0707], ["N", 0.5, 0.5, 0.0707], ["N", 0.6667, 0.8333, 0.0707], ["N", 0.5, 0.0, 0.0707], ["N", 0.6667, 0.3333, 0.0707], ["N", 0.8333, 0.6667, 0.0707], ["N", 0.8333, 0.1667, 0.0707], ["Ga", 0.0, 0.5, 0.1135], ["Ga", 0.1667, 0.8333, 0.1135], ["Ga", 0.0, 0.0, 0.1135], ["Ga", 0.1667, 0.3333, 0.1135], ["Ga", 0.3333, 0.6667, 0.1135], ["Ga", 0.3333, 0.1667, 0.1135], ["Ga", 0.5, 0.5, 0.1135], ["Ga", 0.6667, 0.8333, 0.1135], ["Ga", 0.5, 0.0, 0.1135], ["Ga", 0.6667, 0.3333, 0.1135], ["Ga", 0.8333, 0.6667, 0.1135], ["Ga", 0.8333, 0.1667, 0.1135], ["N", 0.1667, 0.6667, 0.1274], ["N", 0.3333, 1.0, 0.1274], ["N", 0.1667, 0.1667, 0.1274], ["N", 0.3333, 0.5, 0.1274], ["N", 0.5, 0.8333, 0.1274], ["N", 0.5, 0.3333, 0.1274], ["N", 0.6667, 0.6667, 0.1274], ["N", 0.8333, 1.0, 0.1274], ["N", 0.6667, 0.1667, 0.1274], ["N", 0.8333, 0.5, 0.1274], ["N", 0.0, 0.8333, 0.1274], ["N", 1.0, 0.3333, 0.1274], ["Ga", 0.1667, 0.6667, 0.1702], ["Ga", 0.3333, 1.0, 0.1702], ["Ga", 0.1667, 0.1667, 0.1702], ["Ga", 0.3333, 0.5, 0.1702], ["Ga", 0.5, 0.8333, 0.1702], ["Ga", 0.5, 0.3333, 0.1702], ["Ga", 0.6667, 0.6667, 0.1702], ["Ga", 0.8333, 1.0, 0.1702], ["Ga", 0.6667, 0.1667, 0.1702], ["Ga", 0.8333, 0.5, 0.1702], ["Ga", 0.0, 0.8333, 0.1702], ["Ga", 1.0, 0.3333, 0.1702], ["N", 0.0, 0.5, 0.1842], ["N", 0.1667, 0.8333, 0.1842], ["N", 0.0, 0.0, 0.1842], ["N", 0.1667, 0.3333, 0.1842], ["N", 0.3333, 0.6667, 0.1842], ["N", 0.3333, 0.1667, 0.1842], ["N", 0.5, 0.5, 0.1842], ["N", 0.6667, 0.8333, 0.1842], ["N", 0.5, 0.0, 0.1842], ["N", 0.6667, 0.3333, 0.1842], ["N", 0.8333, 0.6667, 0.1842], ["N", 0.8333, 0.1667, 0.1842], ["Ga", 0.0, 0.5, 0.2269], ["Ga", 0.1667, 0.8333, 0.2269], ["Ga", 0.0, 0.0, 0.2269], ["Ga", 0.1667, 0.3333, 0.2269], ["Ga", 0.3333, 0.6667, 0.2269], ["Ga", 0.3333, 0.1667, 0.2269], ["Ga", 0.5, 0.5, 0.2269], ["Ga", 0.6667, 0.8333, 0.2269], ["Ga", 0.5, 0.0, 0.2269], ["Ga", 0.6667, 0.3333, 0.2269], ["Ga", 0.8333, 0.6667, 0.2269], ["Ga", 0.8333, 0.1667, 0.2269], ["N", 0.1667, 0.6667, 0.2409], ["N", 0.3333, 1.0, 0.2409], ["N", 0.1667, 0.1667, 0.2409], ["N", 0.3333, 0.5, 0.2409], ["N", 0.5, 0.8333, 0.2409], ["N", 0.5, 0.3333, 0.2409], ["N", 0.6667, 0.6667, 0.2409], ["N", 0.8333, 1.0, 0.2409], ["N", 0.6667, 0.1667, 0.2409], ["N", 0.8333, 0.5, 0.2409], ["N", 0.0, 0.8333, 0.2409], ["N", 1.0, 0.3333, 0.2409], ["H", 0.3333, 1.0, 0.2632], ["H", 0.1667, 0.1667, 0.2632], ["H", 0.3333, 0.5, 0.2632], ["H", 0.5, 0.8333, 0.2632], ["H", 0.6667, 0.6667, 0.2632], ["H", 0.6667, 0.1667, 0.2632], ["H", 0.8333, 0.5, 0.2632], ["H", 0.0, 0.8333, 0.2632], ["H", 1.0, 0.3333, 0.2632], ["O", 0.8596, 0.5459, 0.7124], ["Al", 0.0079, 0.9317, 0.7331], ["Ho", 0.2589, 0.8117, 0.9271], ["O", 0.7224, 0.2367, 0.7043], ["O", 0.1482, 0.0696, 0.7538], ["O", 0.5264, 0.9113, 0.7203], ["O", 0.313, 0.9297, 0.7812], ["O", 0.8165, 0.3982, 0.779], ["O", 0.3896, 0.7989, 0.8935], ["O", 0.1763, 0.6738, 0.7066], ["O", 0.2819, 0.3804, 0.7435], ["Ho", 0.0791, 0.9301, 0.8419], ["O", 0.0304, 0.5869, 0.8422], ["Ho", 0.6311, 0.0352, 0.6832], ["O", 0.4666, 0.4926, 0.7987], ["O", 0.9727, 0.3134, 0.8866], ["O", 0.164, 0.3453, 0.8139], ["O", 0.0268, 0.8091, 0.7988], ["O", 0.5835, 0.6296, 0.8534], ["Ho", 0.8439, 0.3005, 0.9194], ["Al", 0.9748, 0.1876, 0.715], ["O", 0.8197, 0.0224, 0.7029], ["O", 0.1108, 0.7828, 0.9619], ["O", 0.291, 0.1468, 0.6539], ["Al", 0.4545, 0.6922, 0.8721], ["Ho", 0.7385, 0.2131, 0.7522], ["O", 0.362, 0.6695, 0.6495], ["Ho", 0.5934, 0.4325, 0.8654], ["O", 0.5761, 0.4183, 0.9137], ["Ho", 0.4304, 0.1372, 0.8115], ["O", 0.5203, 0.5144, 0.9627], ["O", 0.033, 0.654, 0.9094], ["O", 0.2749, 0.2533, 0.9149], ["Ho", 0.9611, 0.6045, 0.7574], ["O", 0.4657, 0.6598, 0.7535], ["O", 0.178, 0.8575, 0.653], ["Al", 0.8485, 0.919, 0.6765], ["Ho", 0.5837, 0.8965, 0.9272], ["O", 0.8427, 0.1607, 0.9576], ["O", 0.8136, 0.1766, 0.6527], ["O", 0.4166, 0.5924, 0.6969], ["O", 0.4285, 0.2116, 0.8652], ["O", 0.8868, 0.1995, 0.8194], ["O", 0.884, 0.9175, 0.76], ["Al", 0.8506, 0.8079, 0.7919], ["O", 0.1989, 0.3443, 0.9607], ["O", 0.604, 0.1181, 0.8326], ["O", 0.2863, 0.9267, 0.8426], ["O", 0.6229, 0.1215, 0.9088], ["Ho", 0.3143, 0.8363, 0.7366], ["O", 0.6064, 0.881, 0.8616], ["Al", 0.1451, 0.168, 0.6654], ["O", 0.6511, 0.0166, 0.7751], ["Ho", 0.4836, 0.181, 0.9331], ["Ho", 0.3728, 0.5093, 0.9283], ["O", 0.5361, 0.4431, 0.7237], ["O", 0.6711, 0.7837, 0.7983], ["O", 0.4714, 0.0201, 0.6517], ["Ho", 0.0317, 0.1507, 0.791], ["O", 0.3178, 0.1548, 0.9642], ["O", 0.7957, 0.4415, 0.8754], ["Ho", 0.6168, 0.4461, 0.778], ["Ho", 0.1895, 0.5153, 0.6816], ["Ho", 0.7063, 0.9956, 0.8198], ["O", 0.9407, 0.2052, 0.7516], ["Ho", 0.1371, 0.3248, 0.8616], ["O", 0.6266, 0.3709, 0.8218], ["O", 0.348, 0.6791, 0.9542], ["O", 0.5352, 0.5303, 0.6525], ["O", 0.9978, 0.4986, 0.6555], ["O", 0.817, 0.6348, 0.9573], ["O", 0.9207, 0.8486, 0.7005], ["O", 0.3051, 0.0144, 0.9056], ["O", 0.3899, 0.6785, 0.8266], ["O", 0.4939, 0.2221, 0.765], ["Al", 0.194, 0.191, 0.9489], ["O", 0.0263, 0.0455, 0.9598], ["Al", 0.8542, 0.331, 0.6744], ["Ho", 0.822, 0.3528, 0.8291], ["O", 0.1725, 0.6318, 0.7738], ["Al", 0.5327, 0.6484, 0.8177], ["Al", 0.277, 0.1436, 0.8871], ["O", 0.332, 0.0267, 0.7058], ["Ho", 0.657, 0.861, 0.7493], ["O", 0.1301, 0.115, 0.8677], ["Al", 0.5042, 0.6628, 0.6648], ["Al", 0.1642, 0.9496, 0.7784], ["Ho", 0.2201, 0.7345, 0.8171], ["Al", 0.6506, 0.4915, 0.9469], ["O", 0.9873, 0.0204, 0.6513], ["O", 0.0875, 0.827, 0.7408], ["O", 0.7078, 0.3524, 0.6548], ["Ho", 0.4781, 0.0104, 0.8703], ["O", 0.1797, 0.3303, 0.6518], ["Ho", 0.6798, 0.4889, 0.6841], ["O", 0.3178, 0.5139, 0.8815], ["O", 0.4601, 0.9793, 0.9568], ["O", 0.9099, 0.7466, 0.8687], ["Ho", 0.343, 0.2106, 0.7313], ["Al", 0.3208, 0.0098, 0.6679], ["Ho", 0.7588, 0.818, 0.8786], ["O", 0.994, 0.3351, 0.6969], ["O", 0.8369, 0.6669, 0.6552], ["Al", 0.9706, 0.6347, 0.9455], ["O", 0.7957, 0.647, 0.7731], ["O", 0.5614, 0.7039, 0.9066], ["Ho", 0.2785, 0.5009, 0.7817], ["O", 0.9626, 0.4804, 0.9578], ["O", 0.67, 0.831, 0.658], ["O", 0.2055, 0.0847, 0.8066], ["O", 0.1117, 0.1536, 0.7029], ["O", 0.8122, 0.9794, 0.9112], ["Al", 0.8635, 0.0165, 0.9472], ["Ho", 0.0183, 0.715, 0.6859], ["Al", 0.4339, 0.5241, 0.7293], ["O", 0.657, 0.3421, 0.9608], ["O", 0.903, 0.9473, 0.8211], ["O", 0.7107, 0.8722, 0.9623], ["Al", 0.9501, 0.6096, 0.8739]]}, "structure_after_r2scan": {"lattice_angstrom": [[9.567, 5.524, 0.0], [-9.567, 5.524, 0.0], [0.0, 0.0, 45.779]], "sites_fractional": [["Ga", 0.0007, 0.5021, 0.6157], ["Ga", 0.1668, 0.8355, 0.6135], ["Ga", 0.9984, 0.0001, 0.6107], ["Ga", 0.1708, 0.3389, 0.6117], ["Ga", 0.3376, 0.67, 0.6111], ["Ga", 0.3329, 0.1681, 0.612], ["Ga", 0.5053, 0.5026, 0.6133], ["Ga", 0.6707, 0.8371, 0.6128], ["Ga", 0.4991, 0.0053, 0.6126], ["Ga", 0.6746, 0.3354, 0.6167], ["Ga", 0.8342, 0.6653, 0.616], ["Ga", 0.8355, 0.1728, 0.6141], ["N", 0.1676, 0.6682, 0.6], ["N", 0.3319, 0.0017, 0.5983], ["N", 0.1668, 0.1681, 0.5983], ["N", 0.3391, 0.5024, 0.598], ["N", 0.5056, 0.8403, 0.5993], ["N", 0.5048, 0.334, 0.601], ["N", 0.6718, 0.6718, 0.5993], ["N", 0.8327, 0.004, 0.5992], ["N", 0.6674, 0.1698, 0.5993], ["N", 0.8357, 0.5014, 0.6], ["N", 0.9989, 0.8326, 0.5995], ["N", 0.0026, 0.3378, 0.5994], ["Ga", 0.1656, 0.6661, 0.5568], ["Ga", 0.3329, 0.9999, 0.556], ["Ga", 0.1669, 0.1671, 0.5558], ["Ga", 0.3344, 0.5, 0.5559], ["Ga", 0.5013, 0.8349, 0.5563], ["Ga", 0.5018, 0.3337, 0.5572], ["Ga", 0.6682, 0.6676, 0.5566], ["Ga", 0.8326, 0.0009, 0.5562], ["Ga", 0.6669, 0.1679, 0.5568], ["Ga", 0.8336, 0.5001, 0.5573], ["Ga", 0.9993, 0.832, 0.5567], ["Ga", 1.0, 0.3344, 0.5568], ["N", 0.0, 0.5, 0.5422], ["N", 0.1667, 0.8333, 0.5422], ["N", 0.0, 0.0, 0.5422], ["N", 0.1667, 0.3333, 0.5422], ["N", 0.3333, 0.6667, 0.5422], ["N", 0.3333, 0.1667, 0.5422], ["N", 0.5, 0.5, 0.5422], ["N", 0.6667, 0.8333, 0.5422], ["N", 0.5, 0.0, 0.5422], ["N", 0.6667, 0.3333, 0.5422], ["N", 0.8333, 0.6667, 0.5422], ["N", 0.8333, 0.1667, 0.5422], ["Ga", 0.0, 0.5, 0.4994], ["Ga", 0.1667, 0.8333, 0.4994], ["Ga", 0.0, 0.0, 0.4994], ["Ga", 0.1667, 0.3333, 0.4994], ["Ga", 0.3333, 0.6667, 0.4994], ["Ga", 0.3333, 0.1667, 0.4994], ["Ga", 0.5, 0.5, 0.4994], ["Ga", 0.6667, 0.8333, 0.4994], ["Ga", 0.5, 0.0, 0.4994], ["Ga", 0.6667, 0.3333, 0.4994], ["Ga", 0.8333, 0.6667, 0.4994], ["Ga", 0.8333, 0.1667, 0.4994], ["N", 0.1667, 0.6667, 0.4854], ["N", 0.3333, 1.0, 0.4854], ["N", 0.1667, 0.1667, 0.4854], ["N", 0.3333, 0.5, 0.4854], ["N", 0.5, 0.8333, 0.4854], ["N", 0.5, 0.3333, 0.4854], ["N", 0.6667, 0.6667, 0.4854], ["N", 0.8333, 1.0, 0.4854], ["N", 0.6667, 0.1667, 0.4854], ["N", 0.8333, 0.5, 0.4854], ["N", 0.0, 0.8333, 0.4854], ["N", 1.0, 0.3333, 0.4854], ["Ga", 0.1667, 0.6667, 0.4427], ["Ga", 0.3333, 1.0, 0.4427], ["Ga", 0.1667, 0.1667, 0.4427], ["Ga", 0.3333, 0.5, 0.4427], ["Ga", 0.5, 0.8333, 0.4427], ["Ga", 0.5, 0.3333, 0.4427], ["Ga", 0.6667, 0.6667, 0.4427], ["Ga", 0.8333, 1.0, 0.4427], ["Ga", 0.6667, 0.1667, 0.4427], ["Ga", 0.8333, 0.5, 0.4427], ["Ga", 0.0, 0.8333, 0.4427], ["Ga", 1.0, 0.3333, 0.4427], ["N", 0.0, 0.5, 0.4287], ["N", 0.1667, 0.8333, 0.4287], ["N", 0.0, 0.0, 0.4287], ["N", 0.1667, 0.3333, 0.4287], ["N", 0.3333, 0.6667, 0.4287], ["N", 0.3333, 0.1667, 0.4287], ["N", 0.5, 0.5, 0.4287], ["N", 0.6667, 0.8333, 0.4287], ["N", 0.5, 0.0, 0.4287], ["N", 0.6667, 0.3333, 0.4287], ["N", 0.8333, 0.6667, 0.4287], ["N", 0.8333, 0.1667, 0.4287], ["Ga", 0.0, 0.5, 0.386], ["Ga", 0.1667, 0.8333, 0.386], ["Ga", 0.0, 0.0, 0.386], ["Ga", 0.1667, 0.3333, 0.386], ["Ga", 0.3333, 0.6667, 0.386], ["Ga", 0.3333, 0.1667, 0.386], ["Ga", 0.5, 0.5, 0.386], ["Ga", 0.6667, 0.8333, 0.386], ["Ga", 0.5, 0.0, 0.386], ["Ga", 0.6667, 0.3333, 0.386], ["Ga", 0.8333, 0.6667, 0.386], ["Ga", 0.8333, 0.1667, 0.386], ["N", 0.1667, 0.6667, 0.372], ["N", 0.3333, 1.0, 0.372], ["N", 0.1667, 0.1667, 0.372], ["N", 0.3333, 0.5, 0.372], ["N", 0.5, 0.8333, 0.372], ["N", 0.5, 0.3333, 0.372], ["N", 0.6667, 0.6667, 0.372], ["N", 0.8333, 1.0, 0.372], ["N", 0.6667, 0.1667, 0.372], ["N", 0.8333, 0.5, 0.372], ["N", 0.0, 0.8333, 0.372], ["N", 1.0, 0.3333, 0.372], ["H", 0.3333, 1.0, 0.3497], ["H", 0.1667, 0.1667, 0.3497], ["H", 0.3333, 0.5, 0.3497], ["H", 0.5, 0.8333, 0.3497], ["H", 0.6667, 0.6667, 0.3497], ["H", 0.6667, 0.1667, 0.3497], ["H", 0.8333, 0.5, 0.3497], ["H", 0.0, 0.8333, 0.3497], ["H", 1.0, 0.3333, 0.3497], ["Ga", 0.9951, 0.4917, 0.9982], ["Ga", 0.159, 0.8247, 0.0002], ["Ga", 0.0041, 0.0036, 0.0011], ["Ga", 0.1694, 0.3359, 0.9996], ["Ga", 0.3338, 0.6663, 0.9956], ["Ga", 0.3331, 0.1637, 0.0022], ["Ga", 0.4979, 0.4983, 0.0012], ["Ga", 0.6693, 0.8347, 0.0009], ["Ga", 0.492, 0.9919, 0.9969], ["Ga", 0.6655, 0.3298, 0.0014], ["Ga", 0.8285, 0.6623, 1.0], ["Ga", 0.8331, 0.1655, 0.9979], ["N", 0.1652, 0.6594, 0.0126], ["N", 0.3281, 0.9922, 0.0136], ["N", 0.168, 0.1685, 0.0149], ["N", 0.3338, 0.5033, 0.0134], ["N", 0.4983, 0.8307, 0.0125], ["N", 0.4992, 0.3317, 0.0151], ["N", 0.6666, 0.6662, 0.0142], ["N", 0.8372, 0.0032, 0.0143], ["N", 0.6629, 0.1594, 0.0123], ["N", 0.833, 0.4986, 0.0143], ["N", 0.9948, 0.8314, 0.0134], ["N", 0.9991, 0.33, 0.0129], ["Ga", 0.167, 0.6648, 0.0557], ["Ga", 0.3331, 0.9985, 0.0564], ["Ga", 0.1668, 0.1674, 0.0571], ["Ga", 0.3332, 0.5014, 0.0562], ["Ga", 0.4987, 0.8326, 0.0556], ["Ga", 0.5, 0.3335, 0.0572], ["Ga", 0.6671, 0.6669, 0.0568], ["Ga", 0.8341, 0.0012, 0.0567], ["Ga", 0.6659, 0.1646, 0.0558], ["Ga", 0.834, 0.5001, 0.0567], ["Ga", 0.9992, 0.8331, 0.0566], ["Ga", 0.9997, 0.3329, 0.056], ["N", 0.0, 0.5, 0.0707], ["N", 0.1667, 0.8333, 0.0707], ["N", 0.0, 0.0, 0.0707], ["N", 0.1667, 0.3333, 0.0707], ["N", 0.3333, 0.6667, 0.0707], ["N", 0.3333, 0.1667, 0.0707], ["N", 0.5, 0.5, 0.0707], ["N", 0.6667, 0.8333, 0.0707], ["N", 0.5, 0.0, 0.0707], ["N", 0.6667, 0.3333, 0.0707], ["N", 0.8333, 0.6667, 0.0707], ["N", 0.8333, 0.1667, 0.0707], ["Ga", 0.0, 0.5, 0.1135], ["Ga", 0.1667, 0.8333, 0.1135], ["Ga", 0.0, 0.0, 0.1135], ["Ga", 0.1667, 0.3333, 0.1135], ["Ga", 0.3333, 0.6667, 0.1135], ["Ga", 0.3333, 0.1667, 0.1135], ["Ga", 0.5, 0.5, 0.1135], ["Ga", 0.6667, 0.8333, 0.1135], ["Ga", 0.5, 0.0, 0.1135], ["Ga", 0.6667, 0.3333, 0.1135], ["Ga", 0.8333, 0.6667, 0.1135], ["Ga", 0.8333, 0.1667, 0.1135], ["N", 0.1667, 0.6667, 0.1274], ["N", 0.3333, 1.0, 0.1274], ["N", 0.1667, 0.1667, 0.1274], ["N", 0.3333, 0.5, 0.1274], ["N", 0.5, 0.8333, 0.1274], ["N", 0.5, 0.3333, 0.1274], ["N", 0.6667, 0.6667, 0.1274], ["N", 0.8333, 1.0, 0.1274], ["N", 0.6667, 0.1667, 0.1274], ["N", 0.8333, 0.5, 0.1274], ["N", 0.0, 0.8333, 0.1274], ["N", 1.0, 0.3333, 0.1274], ["Ga", 0.1667, 0.6667, 0.1702], ["Ga", 0.3333, 1.0, 0.1702], ["Ga", 0.1667, 0.1667, 0.1702], ["Ga", 0.3333, 0.5, 0.1702], ["Ga", 0.5, 0.8333, 0.1702], ["Ga", 0.5, 0.3333, 0.1702], ["Ga", 0.6667, 0.6667, 0.1702], ["Ga", 0.8333, 1.0, 0.1702], ["Ga", 0.6667, 0.1667, 0.1702], ["Ga", 0.8333, 0.5, 0.1702], ["Ga", 0.0, 0.8333, 0.1702], ["Ga", 1.0, 0.3333, 0.1702], ["N", 0.0, 0.5, 0.1842], ["N", 0.1667, 0.8333, 0.1842], ["N", 0.0, 0.0, 0.1842], ["N", 0.1667, 0.3333, 0.1842], ["N", 0.3333, 0.6667, 0.1842], ["N", 0.3333, 0.1667, 0.1842], ["N", 0.5, 0.5, 0.1842], ["N", 0.6667, 0.8333, 0.1842], ["N", 0.5, 0.0, 0.1842], ["N", 0.6667, 0.3333, 0.1842], ["N", 0.8333, 0.6667, 0.1842], ["N", 0.8333, 0.1667, 0.1842], ["Ga", 0.0, 0.5, 0.2269], ["Ga", 0.1667, 0.8333, 0.2269], ["Ga", 0.0, 0.0, 0.2269], ["Ga", 0.1667, 0.3333, 0.2269], ["Ga", 0.3333, 0.6667, 0.2269], ["Ga", 0.3333, 0.1667, 0.2269], ["Ga", 0.5, 0.5, 0.2269], ["Ga", 0.6667, 0.8333, 0.2269], ["Ga", 0.5, 0.0, 0.2269], ["Ga", 0.6667, 0.3333, 0.2269], ["Ga", 0.8333, 0.6667, 0.2269], ["Ga", 0.8333, 0.1667, 0.2269], ["N", 0.1667, 0.6667, 0.2409], ["N", 0.3333, 1.0, 0.2409], ["N", 0.1667, 0.1667, 0.2409], ["N", 0.3333, 0.5, 0.2409], ["N", 0.5, 0.8333, 0.2409], ["N", 0.5, 0.3333, 0.2409], ["N", 0.6667, 0.6667, 0.2409], ["N", 0.8333, 1.0, 0.2409], ["N", 0.6667, 0.1667, 0.2409], ["N", 0.8333, 0.5, 0.2409], ["N", 0.0, 0.8333, 0.2409], ["N", 1.0, 0.3333, 0.2409], ["H", 0.3333, 1.0, 0.2632], ["H", 0.1667, 0.1667, 0.2632], ["H", 0.3333, 0.5, 0.2632], ["H", 0.5, 0.8333, 0.2632], ["H", 0.6667, 0.6667, 0.2632], ["H", 0.6667, 0.1667, 0.2632], ["H", 0.8333, 0.5, 0.2632], ["H", 0.0, 0.8333, 0.2632], ["H", 1.0, 0.3333, 0.2632], ["O", 0.8573, 0.536, 0.7125], ["Al", 0.9817, 0.9041, 0.7347], ["Ho", 0.2539, 0.8008, 0.9266], ["O", 0.7348, 0.2295, 0.7079], ["O", 0.1246, 0.0459, 0.7535], ["O", 0.5214, 0.8868, 0.7155], ["O", 0.2911, 0.8967, 0.7799], ["O", 0.7866, 0.3765, 0.7784], ["O", 0.3829, 0.786, 0.8936], ["O", 0.185, 0.6764, 0.706], ["O", 0.2628, 0.3667, 0.7417], ["Ho", 0.0595, 0.8807, 0.8414], ["O", 0.0583, 0.6599, 0.8458], ["Ho", 0.6415, 0.0401, 0.6838], ["O", 0.4408, 0.4694, 0.7971], ["O", 0.9747, 0.2882, 0.8874], ["O", 0.1409, 0.3085, 0.8177], ["O", 0.001, 0.7879, 0.7957], ["O", 0.5726, 0.6163, 0.852], ["Ho", 0.843, 0.287, 0.9181], ["Al", 0.9944, 0.1907, 0.7149], ["O", 0.8344, 0.0309, 0.7026], ["O", 0.1073, 0.7739, 0.9617], ["O", 0.2962, 0.1437, 0.6533], ["Al", 0.4436, 0.6771, 0.871], ["Ho", 0.7734, 0.1996, 0.7556], ["O", 0.3652, 0.6658, 0.6501], ["Ho", 0.5956, 0.4295, 0.8652], ["O", 0.5847, 0.4018, 0.9128], ["Ho", 0.4039, 0.1285, 0.8147], ["O", 0.5155, 0.5052, 0.9611], ["O", 0.0246, 0.6417, 0.9099], ["O", 0.254, 0.2355, 0.9113], ["Ho", 0.9425, 0.5915, 0.7602], ["O", 0.4278, 0.6407, 0.7554], ["O", 0.1769, 0.8533, 0.6537], ["Al", 0.8528, 0.9219, 0.6766], ["Ho", 0.5795, 0.8858, 0.9259], ["O", 0.8424, 0.1558, 0.9568], ["O", 0.8206, 0.182, 0.6535], ["O", 0.426, 0.592, 0.6983], ["O", 0.4208, 0.2081, 0.8652], ["O", 0.848, 0.172, 0.8067], ["O", 0.8563, 0.8945, 0.7603], ["Al", 0.8235, 0.784, 0.792], ["O", 0.1992, 0.3391, 0.9598], ["O", 0.5916, 0.1045, 0.8308], ["O", 0.2911, 0.9272, 0.8417], ["O", 0.6232, 0.1123, 0.9076], ["Ho", 0.3222, 0.8447, 0.7334], ["O", 0.593, 0.8738, 0.8601], ["Al", 0.1529, 0.1689, 0.6641], ["O", 0.6267, 0.9909, 0.7709], ["Ho", 0.4862, 0.1702, 0.9321], ["Ho", 0.3671, 0.5107, 0.9285], ["O", 0.525, 0.4316, 0.726], ["O", 0.6443, 0.7631, 0.7968], ["O", 0.476, 0.0177, 0.6526], ["Ho", 0.017, 0.117, 0.7934], ["O", 0.3182, 0.1546, 0.9623], ["O", 0.8013, 0.4273, 0.8702], ["Ho", 0.5914, 0.4172, 0.7767], ["Ho", 0.1962, 0.5166, 0.6823], ["Ho", 0.6789, 0.97, 0.8159], ["O", 0.9695, 0.2013, 0.7525], ["Ho", 0.1441, 0.2962, 0.8657], ["O", 0.6041, 0.3529, 0.8217], ["O", 0.344, 0.6736, 0.9542], ["O", 0.5397, 0.5323, 0.653], ["O", 0.0032, 0.4976, 0.6567], ["O", 0.8115, 0.6232, 0.9577], ["O", 0.9089, 0.8369, 0.7005], ["O", 0.3077, 0.002, 0.9056], ["O", 0.3783, 0.6627, 0.8288], ["O", 0.434, 0.1986, 0.7687], ["Al", 0.1901, 0.1848, 0.9469], ["O", 0.0225, 0.0398, 0.959], ["Al", 0.8608, 0.333, 0.6771], ["Ho", 0.7798, 0.3138, 0.8256], ["O", 0.1249, 0.5797, 0.7802], ["Al", 0.5105, 0.6238, 0.8165], ["Al", 0.2668, 0.1179, 0.8861], ["O", 0.3305, 0.0196, 0.7059], ["Ho", 0.6275, 0.8284, 0.7481], ["O", 0.1139, 0.0697, 0.8672], ["Al", 0.5093, 0.6651, 0.6659], ["Al", 0.1499, 0.9279, 0.7774], ["Ho", 0.227, 0.7294, 0.8158], ["Al", 0.646, 0.479, 0.9464], ["O", 0.9924, 0.0199, 0.6513], ["O", 0.0697, 0.8053, 0.7393], ["O", 0.7059, 0.3483, 0.6572], ["Ho", 0.4737, 0.9943, 0.8697], ["O", 0.1851, 0.3315, 0.6516], ["Ho", 0.6785, 0.488, 0.6852], ["O", 0.311, 0.4995, 0.8823], ["O", 0.4593, 0.9728, 0.9563], ["O", 0.8733, 0.7174, 0.8713], ["Ho", 0.3193, 0.1979, 0.7311], ["Al", 0.3227, 0.0051, 0.6678], ["Ho", 0.7511, 0.8173, 0.8751], ["O", 0.0052, 0.3385, 0.6985], ["O", 0.8394, 0.659, 0.6558], ["Al", 0.9659, 0.6248, 0.9459], ["O", 0.7672, 0.6231, 0.7736], ["O", 0.5553, 0.6948, 0.9053], ["Ho", 0.2395, 0.4611, 0.7818], ["O", 0.9588, 0.4708, 0.958], ["O", 0.6757, 0.8337, 0.658], ["O", 0.1773, 0.0494, 0.8073], ["O", 0.1269, 0.1574, 0.7014], ["O", 0.8018, 0.9683, 0.9105], ["Al", 0.8586, 0.0088, 0.946], ["Ho", 0.0178, 0.7093, 0.6877], ["Al", 0.4199, 0.512, 0.731], ["O", 0.6487, 0.3301, 0.9615], ["O", 0.8742, 0.9151, 0.8234], ["O", 0.7052, 0.8678, 0.9619], ["Al", 0.9411, 0.6026, 0.8746]]}, "definitions": "The barrier for holes is the channel's valence edge less the insulator's, and that for electrons is the insulator's conduction edge less the channel's. By our own rule, the glass's valence edge passes over one filled level for every 20 anions, which in oxides usually puts it 0.2 to 0.7 eV under the highest, and with nitrogen can put it further. Its conduction edge passes over up to as many empty levels that are spread over fewer than ten atoms.", "run_times": ["r²SCAN and HSE06 on the channel's crystal in our DFT code (4 atoms): 11 s on 16 vCPUs (Intel Xeon).", "melt, quench and vibrations of the glass with PET-MAD, 6 runs (105 atoms): 2,509 to 5,559 s each on 4 vCPUs (AMD EPYC).", "r²SCAN relaxation of the glass in our DFT code, 6 runs (105 atoms): 148 to 268 s each on 16 vCPUs (AMD EPYC, Intel Xeon).", "levels of the glass in our DFT code, once with HSE06 and twice with dielectric-dependent PBE0, 6 runs (105 atoms): 164 to 646 s each on 16 vCPUs (AMD EPYC, Intel Xeon).", "melt and quench of the insulator on the channel with PET-MAD, 10 runs (287 atoms): 1,121 to 1,244 s each on 16 vCPUs (AMD EPYC).", "r²SCAN relaxation of the stack in our DFT code, 10 runs (377 atoms): 334 to 867 s each on 16 vCPUs (AMD EPYC, Intel Xeon)."]}